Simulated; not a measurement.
{"formula": "Ag3SbO4", "space_group": "P4_122", "property": "relaxed structure and formation energy", "method": {"name": "r²SCAN", "program": "dft", "known_error": "On oxides and halides in our tests, it missed measured formation enthalpies by 0.07 eV per atom and volumes by 1% on average. Its competing phases and elements may have used any of our builds. Put on one zero, their energies agreed within 0.13 meV per atom in nine of ten, but about one magnetic run in fifty ended in another state."}, "notes": ["A learned potential took the relaxation's first steps, and DFT finished it. No distortion of lower symmetry was looked for, except any that an order of spins or orbitals brings, so the crystal may be unstable against one.", "The values with spin–orbit coupling rest on a further run, with no atom moved. All the others leave it out.", "The hull is built from a list of measured and predicted phases of these elements, in the same method. Most of those were relaxed by a learned potential and then loosely by DFT, which in a few left the potential's cell as it was.", "In our tests the cohesive energies of 22 transition metals missed by 0.4 eV per atom on average, and a compound carries its elements' errors in proportion.", "A label such as Ag1 counts that element's sites, in the structure's order.", "The formation energy is relative to fcc Ag, rhombohedral Sb and O₂ molecules.", "r²SCAN puts Cu's and Ag's filled d levels too high, so such a compound's gap is typically 0.8 to 1.5 eV too narrow, and can close."], "caution": "Some of these results are doubtful; see the notes after them.", "structure": {"cell": {"a": 7.15, "c": 8.735}, "sites": [["Ag", "4a", 0, 0.1804, 0], ["Ag", "4a", 0, 0.7374, 0], ["Ag", "4b", 0.5, 0.7992, 0], ["Sb", "4b", 0.5, 0.2791, 0], ["O", "8d", 0.0866, 0.3047, 0.7337], ["O", "8d", 0.3042, 0.4842, 0.9799]], "relaxed_in": "r²SCAN", "before_relaxation": {"source": "a calculated one from the Materials Project", "space_group": "P4_122", "cell": {"a": 7.153, "c": 8.716}, "sites": [["Ag", "4a", 0, 0.1804, 0], ["Ag", "4a", 0, 0.7377, 0], ["Ag", "4b", 0.5, 0.7988, 0], ["Sb", "4b", 0.5, 0.2787, 0], ["O", "8d", 0.0864, 0.3043, 0.7338], ["O", "8d", 0.3043, 0.4837, 0.9804]]}}, "values": {"formation_energy_eV_per_atom": -0.771, "energy_above_hull_meV_per_atom": 6, "cohesive_energy_eV_per_atom": 3.59, "band_gap_eV": 0.25, "gap_is_direct": false, "least_direct_gap_eV": 0.61, "density_g_per_cm3": 7.58, "volume_Å3_per_atom": 13.95, "magnetic_order": "none", "formation_energy_with_spin_orbit_eV_per_atom": -0.763, "band_gap_with_spin_orbit_eV": 0.23, "least_direct_gap_with_spin_orbit_eV": 0.58, "dimensions_of_bonding": 3, "is_polar": false, "nearest_neighbours_Å": {"Sb–O": 1.97, "Ag–O": 2.15}, "neighbours": {"Ag1": "4 O (2 at 2.28 and 2 at 2.57 Å, the nearest two 146° apart) and 5 Ag (2 at 2.85, 2 at 3.16 and 1 at 3.17 Å) [2 more O at 3.08 Å]", "Ag2": "4 O (2 at 2.15 and 2 at 2.84 Å, the nearest two 164° apart) and 5 Ag (2 at 3.12, 2 at 3.16 and 1 at 3.17 Å) [2 more O at 3.32 Å]", "Ag3": "6 O (2 at 2.48, 2 at 2.49 and 2 at 2.66 Å) and 2 Ag at 3.12 Å", "Sb": "6 O (2 at 1.97, 2 at 2.02 and 2 at 2.03 Å) [SbO₆ octahedron, angles 79 to 95°]", "O1": "1 Sb at 1.97 Å and 4 Ag at 2.15 to 2.57 Å", "O2": "2 Sb at 2.02 and 2.03 Å (101° apart) and 3 Ag (1 at 2.48, 1 at 2.66 and 1 at 2.84 Å)"}, "shortest_distances_of_other_pairs_Å": {"Sb–Sb": 3.12, "Ag–Sb": 3.41}, "lowest_mixture_of_other_formulas": [{"formula": "AgSbO3", "space_group": "Fd-3m", "share_of_atoms": 0.469, "formation_energy_eV_per_atom": -1.151, "structure_is_from": "the Materials Project"}, {"formula": "Ag6SbO6", "space_group": "P-31c", "share_of_atoms": 0.406, "formation_energy_eV_per_atom": -0.544, "structure_is_by_analogy": true}, {"formula": "Ag3O", "space_group": "P-31m", "share_of_atoms": 0.125, "formation_energy_eV_per_atom": -0.128, "structure_is_from": "the Materials Project"}], "energy_above_that_mixture_meV_per_atom": 6}, "notes_on_the_results": {"notes": ["With a gap as narrow as this crystal's, r²SCAN can put the wrong valley lowest, as it does in Ge.", "Through its 4 O, Ag1 shares edges with 2 Ag, and corners with 8 Ag (Ag–O–Ag 87 to 141°) and 4 Sb. Through its 4 O, Ag2 shares edges with 2 Ag and 2 Sb, and corners with 6 Ag (Ag–O–Ag 82 to 138°) and 2 Sb. Through its 6 O, Ag3 shares edges with 4 Ag and 4 Sb, and corners with 6 Ag (Ag–O–Ag 82 to 141°) and 2 Sb. Through its 6 O, Sb shares edges with 6 Ag and 2 Sb, and corners with 8 Ag.", "Learned potentials relaxed some other structures of this formula and put them higher, and DFT didn't calculate them. The nearest is in space group P-43n, and is estimated to lie about 135 meV per atom higher.", "The relaxed crystal is itself among the listed phases, one from the Materials Project, and the Materials Project or the COD lists a sample in its space group.", "No lower state came from starting with parallel or opposed spins.", "The band gap is indirect, from A to Γ. The least direct gap lies at Γ."]}, "run_times": {"relaxation_and_ground_state": ["The learned potential PET-MAD, first guess at the structure, which DFT may not use (32 atoms): 15 s on 4 vCPUs (Intel Xeon).", "r²SCAN single point, 5 runs (32 atoms): from 24 s (36 k-points, light settings) to 66 s (36 k-points, spin-polarised) on 4 vCPUs (AMD EPYC), summing to 3.7 min.", "r²SCAN single point, 2 runs (32 atoms): 27 s (128 k-points) and 35 s (36 k-points, spin-polarised, light settings) on 16 vCPUs (AMD EPYC).", "r²SCAN relaxation (32 atoms, 48 k-points, 7 steps): 28 s on 16 vCPUs (AMD EPYC).", "r²SCAN single point with band energies (32 atoms, 54 k-points, bands at 40 k-points): 31 s on 16 vCPUs (AMD EPYC).", "r²SCAN single point with band energies (32 atoms, 54 k-points, bands at 6 k-points): 50 s on 4 vCPUs (AMD EPYC).", "r²SCAN+SOC single point with band energies (32 atoms, 36 k-points, bands at 12 k-points): 66 s on 16 vCPUs (AMD EPYC).", "Together these used 69 vCPU-minutes."]}}